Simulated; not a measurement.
{"material": "amorphous SiO₂/largely crystalline HfO₂ with an oxide layer of 50% Lu and 50% Ti", "family": "dipole layers between amorphous silica and largely crystalline hafnia", "design": {"dopant": "Lu", "codopant": "Ti", "share": 50}, "added_cations_1e14_per_cm2": {"Lu": 3.63, "Ti": 3.63}, "method": "Learned potentials made this structure. NEP89 quenched the two films, and PET-MAD relaxed them, and then, with every mass set to 25 u, melted the middle of the stack at 5000 K, held it at 3200 K for 4.5 ps, cooled it to 1400 K in 9 ps and then to 100 K, and relaxed it. r²SCAN at 500 eV (PAW, Γ point, dipole correction) then relaxed it for up to 12 steps, towards 0.12 eV/Å. Atoms tagged 0 stayed where the potentials put them, and those tagged 2 moved as one body. The undoped stacks' and crystalline oxides' values were calculated beforehand in the DFT code, with the same PAW files. A threshold shift is the vacuum step of a blank, which is the same stack with a layer of HfO₂, less this stack's.", "check_against_measurements": "This method missed its check: for six elements, differences between mean shifts were 0.32 V off, where 0.25 was allowed and predicting no change gives 0.44. That supports a large change's direction, and not its size. The other quantities are unchecked. No measured shift was compared for Lu. Measured with Ti alone, in other stacks: about +0.25 V for 1 nm of its oxide (Maeng et al., Applied Physics Letters 96, 082905, 2010).", "limits": "There is no silicon channel, gate metal or fixed charge, and the layer was put at the interface by hand. The potentials have no explicit long-range electrostatics. PET-MAD's energies favour large dipoles more than r²SCAN's do, so it probably exaggerates differences between layers. The slab's free faces can set its gap. The melt's height is fixed by an assumed volume for each oxide, which the added thickness mostly repeats.", "note": "This is one small glass. Its step scatters from glass to glass by 0.6 to 1.2 V, depending on the layer, so only the mean of many is a prediction. A state's shares are as the DFT code divides it among the atoms, and another division would give other shares.", "zero_of_the_shifts": "The blank only adds HfO₂ to HfO₂, which should shift nothing, yet its vacuum step lies 0.26 ± 0.05 V from that of the stack with no layer, for an unknown cause. So the zero of these shifts is unsure by about that much, and those from the blank were mostly more negative than the measured ones. This layer's mean shift is negative from the blank and positive from the stack with no layer, so the calculation doesn't show which way it moves a threshold.", "threshold_shift_of_all_cells_V": {"mean": -0.128, "standard_error": 0.069, "cells": 127, "mean_from_the_stack_with_no_layer": 0.135}, "r2SCAN": {"vacuum_step_hafnia_less_silica_eV": -1.12, "slab_gap_eV": 3.525, "highest_filled_state_shares": {"Si": 0.01, "O": 0.87, "Hf": 0.03, "Ti": 0.01, "Lu": 0.08}, "lowest_empty_state_shares": {"Si": 0.0, "O": 0.2, "Hf": 0.04, "Ti": 0.76, "Lu": 0.0}, "threshold_shift_V": -0.253, "largest_force_left_eV_per_angstrom": 0.109, "dopants": {"Lu": {"effective_coordination_number": 5.42, "oxygen_bond_angstrom": 2.217, "share_of_its_oxygens_on_Si": 0.59, "share_of_its_oxygens_on_Hf": 0.5}, "Ti": {"effective_coordination_number": 4.42, "oxygen_bond_angstrom": 1.887, "share_of_its_oxygens_on_Si": 0.38, "share_of_its_oxygens_on_Hf": 0.67}}, "Si_O_Si_bridges": 40, "oxygens_on_one_Si": 17, "O_O_bonds": 0}, "structure_from_the_learned_potentials": {"cell_angstrom": [10.5, 10.5, 29.0], "elements": "Si Si Si O Si O Si O O O O Si Si Si Si O O Si O Si Si O O Si O Si O O Si O O Si O Si O Si Si O Si Si Si O O O O O O O O Si O O O O Si O O O O O O O O O O O O O O O O O O Hf Hf O O O O O O O O O Hf O O O O O O O O Hf O O O Hf O Hf O O Hf O Hf Hf Hf O O O Hf O O Hf Hf O O Hf O O Hf Hf O O O Hf Hf O O Hf Hf O Hf O O O O Hf Hf O O Hf O O O O O O Ti Ti O O O O O Lu Lu Lu O O O Lu Ti O Ti O", "tags": "1011110001110111010111011010011010000100011100000101010010010000010101112111121121112221222121112212112211222222221122221121211112112121121212211111111111111111111111", "positions_angstrom": [[3.661, 5.767, 11.284], [4.583, 10.281, 6.298], [4.655, 7.543, 13.745], [2.556, 0.445, 12.805], [10.492, 9.689, 11.637], [8.896, 6.876, 10.54], [7.96, 3.932, 8.684], [3.571, 0.845, 5.54], [2.392, 4.998, 7.802], [2.773, 0.767, 9.939], [6.345, 6.553, 9.974], [7.526, 6.473, 13.853], [2.43, 1.911, 6.057], [1.63, 3.982, 12.665], [4.98, 2.868, 10.719], [1.576, 2.836, 11.466], [4.439, 0.126, 7.901], [8.966, 1.336, 14.271], [9.932, 1.533, 7.557], [7.643, 5.898, 10.793], [2.283, 1.294, 11.417], [4.275, 6.873, 12.298], [4.771, 2.489, 9.079], [3.214, 6.587, 16.378], [7.435, 5.757, 12.362], [3.667, 1.329, 8.703], [3.206, 6.422, 9.866], [2.744, 3.464, 5.629], [8.448, 7.494, 6.855], [8.953, 9.715, 12.156], [4.808, 10.485, 17.92], [3.612, 7.319, 6.585], [8.77, 2.637, 15.241], [7.721, 10.218, 6.117], [0.664, 5.128, 5.936], [2.115, 6.365, 8.634], [6.062, 6.389, 8.324], [4.592, 4.454, 10.983], [2.249, 4.91, 6.178], [8.604, 1.15, 8.41], [9.87, 1.815, 5.953], [2.3, 5.28, 12.051], [7.575, 5.394, 14.994], [0.173, 8.777, 10.301], [9.361, 3.34, 5.615], [0.924, 1.578, 5.488], [7.606, 2.42, 8.225], [9.434, 7.773, 8.133], [8.337, 8.736, 5.815], [10.035, 7.478, 9.589], [4.711, 6.505, 7.464], [0.605, 0.685, 11.289], [7.852, 10.403, 7.729], [8.845, 7.43, 14.0], [9.651, 4.77, 6.359], [9.295, 4.494, 7.932], [0.678, 6.368, 9.336], [6.132, 10.405, 5.772], [3.072, 6.178, 5.529], [8.381, 10.406, 14.701], [4.128, 8.732, 5.999], [7.008, 7.414, 7.549], [8.808, 6.131, 6.025], [6.715, 4.896, 8.313], [2.352, 7.602, 7.595], [3.947, 1.995, 11.701], [8.712, 0.802, 5.373], [0.645, 9.099, 13.02], [2.51, 1.845, 7.684], [8.805, 1.083, 10.007], [4.222, 9.123, 13.951], [0.021, 4.035, 12.989], [8.589, 1.63, 23.553], [3.244, 6.886, 19.508], [8.693, 10.383, 19.52], [9.72, 3.214, 17.901], [4.531, 1.693, 20.015], [8.559, 3.38, 21.599], [6.487, 1.498, 16.492], [0.047, 5.048, 16.073], [0.905, 8.616, 23.627], [6.895, 3.595, 18.23], [9.331, 5.156, 19.714], [9.808, 7.109, 17.885], [4.714, 5.118, 22.083], [8.593, 8.622, 23.563], [8.556, 10.369, 21.607], [2.067, 8.677, 19.236], [5.834, 3.371, 21.787], [3.344, 1.622, 23.565], [8.562, 6.88, 21.597], [9.951, 10.484, 17.98], [0.589, 6.874, 21.798], [3.452, 3.214, 15.878], [1.352, 2.306, 16.298], [1.578, 3.631, 18.794], [3.345, 8.613, 23.553], [7.303, 6.871, 23.179], [5.317, 10.032, 11.372], [9.969, 5.126, 22.084], [8.24, 4.35, 10.273], [5.148, 3.692, 15.253], [7.298, 3.376, 23.179], [3.31, 6.852, 21.605], [8.485, 7.129, 19.38], [3.266, 10.302, 19.26], [9.969, 8.621, 22.096], [3.304, 10.375, 21.608], [3.305, 3.362, 21.599], [3.343, 5.109, 23.559], [9.97, 1.624, 22.091], [0.903, 1.624, 23.621], [0.9, 5.124, 23.617], [7.301, 10.373, 23.187], [5.74, 1.809, 18.36], [6.779, 6.681, 18.459], [0.582, 3.374, 21.801], [2.054, 10.369, 23.196], [6.154, 8.619, 23.611], [0.583, 10.371, 21.813], [8.455, 3.221, 19.434], [0.175, 3.444, 15.07], [6.148, 5.122, 23.608], [6.076, 8.785, 16.445], [8.59, 5.13, 23.55], [0.264, 5.13, 18.038], [5.5, 0.05, 15.618], [5.977, 0.637, 13.674], [7.337, 1.421, 19.529], [2.053, 6.865, 23.19], [0.716, 8.715, 17.616], [4.594, 8.564, 19.863], [4.713, 1.623, 22.089], [7.346, 8.995, 19.045], [6.151, 1.628, 23.612], [9.844, 1.674, 19.97], [1.96, 7.583, 16.539], [4.721, 8.617, 22.086], [0.744, 1.651, 18.207], [5.829, 10.372, 21.802], [9.747, 8.666, 20.017], [2.053, 3.37, 23.188], [5.835, 6.868, 21.788], [4.058, 4.976, 19.91], [2.113, 1.428, 19.644], [2.181, 3.515, 14.118], [3.75, 1.067, 15.396], [4.03, 2.901, 17.86], [9.6, 9.026, 14.141], [5.839, 8.207, 18.116], [1.954, 10.49, 17.466], [6.258, 7.491, 13.87], [4.191, 7.056, 17.659], [8.494, 1.853, 12.8], [6.443, 2.409, 11.091], [7.214, 0.504, 11.652], [7.042, 3.733, 16.039], [9.776, 2.557, 11.367], [2.799, 5.041, 16.556], [1.534, 6.177, 19.08], [0.208, 9.26, 15.613], [1.778, 0.208, 14.974], [4.487, 0.152, 12.735], [3.95, 6.731, 14.947], [3.193, 3.272, 19.553], [0.103, 1.314, 14.18]]}, "structure_after_r2SCAN": {"cell_angstrom": [10.5, 10.5, 29.0], "elements": "Si Si Si O Si O Si O O O O Si Si Si Si O O Si O Si Si O O Si O Si O O Si O O Si O Si O Si Si O Si Si Si O O O O O O O O Si O O O O Si O O O O O O O O O O O O O O O O O O Hf Hf O O O O O O O O O Hf O O O O O O O O Hf O O O Hf O Hf O O Hf O Hf Hf Hf O O O Hf O O Hf Hf O O Hf O O Hf Hf O O O Hf Hf O O Hf Hf O Hf O O O O Hf Hf O O Hf O O O O O O Ti Ti O O O O O Lu Lu Lu O O O Lu Ti O Ti O", "tags": "1011110001110111010111011010011010000100011100000101010010010000010101112111121121112221222121112212112211222222221122221121211112112121121212211111111111111111111111", "positions_angstrom": [[3.69, 5.765, 11.229], [4.583, 10.281, 6.298], [4.725, 7.555, 13.601], [2.565, 0.435, 12.722], [10.525, 9.689, 11.584], [8.908, 6.875, 10.542], [7.96, 3.932, 8.684], [3.571, 0.845, 5.54], [2.392, 4.998, 7.802], [2.784, 0.729, 9.914], [6.362, 6.56, 9.968], [7.547, 6.499, 13.775], [2.43, 1.911, 6.057], [1.654, 3.966, 12.55], [5.0, 2.87, 10.702], [1.602, 2.853, 11.324], [4.439, 0.126, 7.901], [8.971, 1.265, 14.171], [9.932, 1.533, 7.557], [7.657, 5.889, 10.777], [2.279, 1.297, 11.358], [4.327, 6.908, 12.164], [4.771, 2.489, 9.079], [3.293, 6.485, 16.163], [7.447, 5.689, 12.338], [3.667, 1.329, 8.703], [3.223, 6.425, 9.828], [2.744, 3.464, 5.629], [8.448, 7.494, 6.855], [8.986, 9.678, 12.094], [4.921, 10.38, 17.658], [3.612, 7.319, 6.585], [8.79, 2.611, 15.084], [7.721, 10.218, 6.117], [0.664, 5.128, 5.936], [2.115, 6.365, 8.634], [6.062, 6.389, 8.324], [4.625, 4.458, 10.943], [2.249, 4.91, 6.178], [8.604, 1.15, 8.41], [9.87, 1.815, 5.953], [2.332, 5.289, 12.007], [7.5, 5.498, 14.985], [0.212, 8.771, 10.254], [9.361, 3.34, 5.615], [0.924, 1.578, 5.488], [7.606, 2.42, 8.225], [9.434, 7.773, 8.133], [8.337, 8.736, 5.815], [10.045, 7.467, 9.581], [4.711, 6.505, 7.464], [0.605, 0.698, 11.238], [7.852, 10.403, 7.729], [8.924, 7.364, 13.856], [9.651, 4.77, 6.359], [9.295, 4.494, 7.932], [0.676, 6.342, 9.332], [6.132, 10.405, 5.772], [3.072, 6.178, 5.529], [8.386, 10.342, 14.632], [4.128, 8.732, 5.999], [7.008, 7.414, 7.549], [8.808, 6.131, 6.025], [6.715, 4.896, 8.313], [2.352, 7.602, 7.595], [3.948, 2.007, 11.661], [8.712, 0.802, 5.373], [0.702, 9.099, 12.954], [2.51, 1.845, 7.684], [8.813, 1.048, 9.987], [4.244, 9.109, 13.855], [0.048, 3.999, 12.889], [8.682, 1.491, 23.293], [3.349, 6.769, 19.268], [8.785, 10.245, 19.267], [9.831, 3.082, 17.644], [4.639, 1.555, 19.761], [8.652, 3.242, 21.338], [6.554, 1.432, 16.251], [0.16, 4.967, 15.851], [0.998, 8.477, 23.366], [6.985, 3.49, 18.022], [9.44, 5.021, 19.471], [9.861, 6.958, 17.63], [4.807, 4.98, 21.822], [8.686, 8.484, 23.302], [8.65, 10.231, 21.346], [2.19, 8.569, 19.07], [5.927, 3.233, 21.526], [3.437, 1.484, 23.304], [8.655, 6.742, 21.337], [10.074, 10.353, 17.767], [0.682, 6.736, 21.537], [3.53, 3.096, 15.648], [1.465, 2.178, 16.116], [1.672, 3.533, 18.588], [3.438, 8.475, 23.293], [7.396, 6.733, 22.919], [5.29, 10.04, 11.231], [10.062, 4.988, 21.824], [8.255, 4.345, 10.26], [5.191, 3.606, 14.959], [7.391, 3.237, 22.919], [3.403, 6.713, 21.344], [8.569, 6.988, 19.132], [3.377, 10.195, 19.007], [10.062, 8.483, 21.835], [3.397, 10.236, 21.348], [3.398, 3.224, 21.339], [3.436, 4.971, 23.299], [10.063, 1.485, 21.831], [0.996, 1.486, 23.361], [0.993, 4.986, 23.356], [7.394, 10.235, 22.927], [5.85, 1.708, 18.122], [6.862, 6.528, 18.245], [0.675, 3.235, 21.54], [2.147, 10.231, 22.936], [6.247, 8.481, 23.35], [0.676, 10.233, 21.553], [8.568, 3.089, 19.173], [0.234, 3.318, 14.935], [6.242, 4.984, 23.348], [6.187, 8.653, 16.229], [8.683, 4.992, 23.289], [0.364, 5.022, 17.802], [5.572, -0.06, 15.449], [6.034, 0.58, 13.51], [7.45, 1.291, 19.262], [2.146, 6.727, 22.929], [0.8, 8.542, 17.496], [4.716, 8.437, 19.604], [4.806, 1.485, 21.828], [7.452, 8.851, 18.801], [6.244, 1.49, 23.352], [9.949, 1.542, 19.719], [2.058, 7.506, 16.328], [4.814, 8.479, 21.826], [0.85, 1.52, 18.0], [5.922, 10.234, 21.542], [9.871, 8.527, 19.738], [2.146, 3.231, 22.927], [5.928, 6.73, 21.528], [4.145, 4.856, 19.662], [2.23, 1.321, 19.414], [2.221, 3.408, 13.954], [3.828, 0.973, 15.195], [4.144, 2.808, 17.625], [9.637, 8.976, 14.065], [5.945, 8.065, 17.886], [2.066, 10.349, 17.275], [6.335, 7.585, 13.669], [4.291, 6.93, 17.429], [8.517, 1.788, 12.702], [6.461, 2.393, 11.052], [7.221, 0.453, 11.562], [7.044, 3.697, 15.828], [9.779, 2.571, 11.288], [2.886, 4.937, 16.327], [1.621, 6.133, 18.781], [0.238, 9.136, 15.516], [1.833, 0.06, 14.838], [4.496, 0.151, 12.626], [4.067, 6.662, 14.76], [3.294, 3.154, 19.304], [0.103, 1.199, 14.103]]}, "run_times": ["melt and quench of 2 cells with the learned potential PET-MAD, 64 runs (166 atoms): 2,174 to 5,168 s each on 4 vCPUs (AMD EPYC, Intel Xeon).", "r²SCAN relaxation, 128 runs (166 atoms): 127 to 1,199 s each on 16 vCPUs (AMD EPYC, Intel Xeon).", "HSE06 single point, 3 runs (166 atoms): 508 to 997 s each on 16 vCPUs (AMD EPYC, Intel Xeon)."]}